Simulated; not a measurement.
{"formula": "NiRhCuSb", "space_group": "F-43m", "property": "relaxed structure and formation energy", "method": {"name": "r²SCAN", "program": "dft", "known_error": "On compounds other than oxides and halides in our tests, it missed measured formation enthalpies by 0.06 eV per atom and volumes by 1.6% on average. Its competing phases and elements may have used any of our builds. Put on one zero, their energies agreed within 0.13 meV per atom in nine of ten, but about one magnetic run in fifty ended in another state."}, "notes": ["A learned potential took the relaxation's first steps, and DFT finished it. No distortion of lower symmetry was looked for, except any that an order of spins or orbitals brings, so the crystal may be unstable against one.", "The values with spin–orbit coupling rest on a further run, with no atom moved. All the others leave it out.", "The hull is built from a list of measured and predicted phases of these elements, in the same method. Most of those were relaxed by a learned potential and then loosely by DFT, which in a few left the potential's cell as it was.", "In our tests the cohesive energies of 22 transition metals missed by 0.4 eV per atom on average, and a compound carries its elements' errors in proportion.", "The states at the Fermi level are averaged over about 0.1 eV.", "Our list of phases has no other structure of this formula, so none was compared."], "caution": "Some of these results are doubtful; see the notes after them.", "structure": {"cell": {"a": 6.066}, "sites": [["Ni", "4a", 0, 0, 0], ["Rh", "4b", 0.5, 0.5, 0.5], ["Cu", "4c", 0.25, 0.25, 0.25], ["Sb", "4d", 0.75, 0.75, 0.75]], "relaxed_in": "r²SCAN", "before_relaxation": {"source": "a calculated one from the Alexandria database", "space_group": "F-43m", "cell": {"a": 6.13}, "sites": [["Ni", "4a", 0, 0, 0], ["Rh", "4b", 0.5, 0.5, 0.5], ["Cu", "4c", 0.25, 0.25, 0.25], ["Sb", "4d", 0.75, 0.75, 0.75]]}}, "values": {"formation_energy_eV_per_atom": -0.136, "energy_above_hull_meV_per_atom": 126, "cohesive_energy_eV_per_atom": 4.27, "band_gap_eV": 0.0, "states_at_fermi_level_per_eV_per_atom": 0.6, "unenhanced_sommerfeld_coefficient_mJ_per_K2_per_mol_of_atoms": 1.41, "density_g_per_cm3": 10.32, "volume_Å3_per_atom": 13.95, "magnetic_order": "none", "formation_energy_with_spin_orbit_eV_per_atom": -0.131, "band_gap_with_spin_orbit_eV": 0.0, "states_at_fermi_level_with_spin_orbit_per_eV_per_atom": 0.6, "dimensions_of_bonding": 3, "is_polar": false, "nearest_neighbours_Å": {"Ni–Cu": 2.63, "Ni–Sb": 2.63, "Rh–Cu": 2.63}, "neighbours": {"Ni": "4 Cu at 2.63 Å, 4 Sb at 2.63 Å and 6 Rh at 3.03 Å", "Rh": "4 Cu at 2.63 Å, 4 Sb at 2.63 Å and 6 Ni at 3.03 Å", "Cu": "4 Ni at 2.63 Å, 4 Rh at 2.63 Å and 6 Sb at 3.03 Å", "Sb": "4 Ni at 2.63 Å, 4 Rh at 2.63 Å and 6 Cu at 3.03 Å"}, "lowest_mixture_of_other_formulas": [{"formula": "RhSb", "space_group": "Pnma", "share_of_atoms": 0.5, "formation_energy_eV_per_atom": -0.524, "structure_is_from": "the Materials Project"}, {"formula": "Cu", "share_of_atoms": 0.25}, {"formula": "Ni", "share_of_atoms": 0.25}], "energy_above_that_mixture_meV_per_atom": 126}, "notes_on_the_results": {"notes": ["In a separate calculation of its elastic constants at 0 K, a strain lowered the structure's energy, so it came out mechanically unstable. These values are for it undistorted.", "The formation energy is relative to ferromagnetic fcc Ni, fcc Rh, fcc Cu and rhombohedral Sb.", "No lower state came from starting with parallel or opposed spins."]}, "run_times": {"relaxation_and_ground_state": ["The learned potential PET-OMat, first guess at the structure, which DFT may not use (4 atoms): 9 s on 4 vCPUs (AMD EPYC).", "r²SCAN single point, 7 runs: from 4 s (4 atoms, 8×8×8 k-mesh, spin-polarised, light settings) to 18 s (8 atoms, 256 k-points, spin-polarised, light settings) on 4 vCPUs, summing to 61 s.", "r²SCAN relaxation, 2 runs (4 atoms, 4 steps): 11 s (16×16×16 k-mesh) and 13 s (9×9×9 k-mesh) on 4 vCPUs.", "r²SCAN single point with band energies (4 atoms, 9×9×9 k-mesh, bands at 132 k-points): 5 s on 4 vCPUs (AMD EPYC).", "r²SCAN single point with density of states (4 atoms, 14×14×14 k-mesh): 7 s on 4 vCPUs (AMD EPYC).", "r²SCAN+SOC single point with density of states (4 atoms, 14×14×14 k-mesh): 12 s on 16 vCPUs (AMD EPYC).", "Together these used 10 vCPU-minutes."]}}